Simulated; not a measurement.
{"formula": "PtCuAu2", "space_group": "P4mm", "property": "electric field gradients and quadrupole couplings", "method": {"name": "r²SCAN", "program": "our DFT code", "known_error": "In our tests on 74 crystals, 83 quadrupole couplings of various elements lay typically 10% from the measured ones, and within 25% four times in five, though small ones can be far off."}, "notes": ["The gradients are for atoms at rest. Vzz is the tensor's principal value of largest size. A coupling is the size of eQVzz/h, for the isotope's tabulated quadrupole moment Q (Stone, IAEA, INDC(NDS)-0833, 2021). A site's number counts its element's sites in the structure's order. The gradients are calculated with harder PAW data than usual, which can change the gradients at elements other than Au by about a tenth.", "Spin–orbit coupling is left out, which can move the gradients at and beside Pt and Au. In our tests it moved some heavy elements' by next to nothing, and Bi's in Bi₂Se₃ by over half.", "The gradient at Pt is what is left of large parts that cancel. In our repeats of gradients over 0.3 × 10²¹ V/m² that passed our other checks, our DFT code's and VASP's sizes differed by over a quarter at 3 of 36 sites of Pd and 12 of 55 of Pt."], "caution": "Some of these results are doubtful; see the notes after them.", "structure": {"cell": {"a": 2.856, "c": 7.566}, "sites": [["Pt", "1a", 0, 0, 0], ["Cu", "1b", 0.5, 0.5, 0.2164], ["Au", "1a", 0, 0, 0.4488], ["Au", "1b", 0.5, 0.5, 0.7312]], "relaxed_in": "r²SCAN", "starting_structure": "a calculated one from the Alexandria database"}, "values": {"sites": {"Cu": {"Vzz_1e21_V_per_m2": -0.13, "asymmetry": 0.0, "isotope": "63Cu", "quadrupole_coupling_size_MHz": 0.71, "highest_NQR_line_MHz": 0.355}}}, "ground_state": {"method": "r²SCAN", "program": "our DFT code", "energy_above_hull_meV_per_atom": 33, "magnetic_order": "none"}, "notes_on_the_results": {"notes": ["At Au2, a coarser mesh of k-points changes the gradient by 12%.", "By Löwdin's projections, Au1's d orbitals hold 9.76 electrons, and dxy + dx²−y² − (dxz + dyz)/2 − dz² is −0.01, with z along the axis of Vzz; Au2's d orbitals hold 9.75 electrons, and dxy + dx²−y² − (dxz + dyz)/2 − dz² is +0.01, with z along the axis of Vzz. These counts move charge from anions to cations, so they compare only between sites with like neighbours, and to about 0.03 electron. A positive imbalance makes Vzz more positive, but uneven p orbitals, which aren't counted, often outweigh it.", "At Pt and Cu, a coarser mesh of k-points may change the gradient by up to a quarter, or by 0.04 × 10²¹ V/m² where it is small."]}, "run_times": {"this_property": ["Our DFT code, r²SCAN single point with electric field gradients (4 atoms, 15,680 k-points, 800 eV cutoff): 82 s on 16 vCPUs (AMD EPYC).", "Our DFT code, r²SCAN single point with electric field gradients (4 atoms, 6,174 k-points, 800 eV cutoff): 2.3 min on 4 vCPUs (AMD EPYC).", "Our DFT code, r²SCAN single point (4 atoms, 3,468 k-points): 43 s on 4 vCPUs (AMD EPYC).", "Together these used 34 vCPU-minutes."]}}